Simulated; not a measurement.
{"formula": "KPdZrF7", "space_group": "Pnna", "property": "lattice thermal conductivity", "of": {"temperature_K": 300}, "method": {"name": "the phonons' Boltzmann equation with three-phonon, four-phonon and isotope scattering but none by spins, and wave-like tunnelling between branches, on forces from r²SCAN", "program": "The DFT code, phono3py 4.13 and FourPhonon 1.3, with our own scripts for the force constants", "known_error": "In our test of r²SCAN near 300 K on 7 crystals with such strongly damped phonons, it was typically a factor of 1.4 from the measured value, and mostly too low. None of those was a metal or a magnet, or held hydrogen."}, "notes": ["The crystal is taken as perfectly ordered, and any mixing of its elements on one kind of site, as in a solid solution, would usually lower the conductivity, and greatly if their masses differ widely.", "The conductivity is a mean over directions, for the perfect lattice as it is at 0 K, whether or not that survives to this temperature.", "The force constants were fitted to the forces in 18 randomly displaced supercells, with Born charges found by perturbation theory with PBEsol+U, on the crystal as relaxed in that, with a U of 3.5 eV on Pd.", "The strongest bonds set the cubic forces' share, which says little of a loosely held atom.", "The carriers' medians are weighted by the heat that each mode carries, and that of the free path needn't be the product of the other two. These medians follow whichever modes still carry the heat, so more scattering can raise them.", "Branches are counted from the lowest at each wavevector.", "The phonons' mesh has 105 wavevectors, and a listed mode's share of the heat is that of all its equivalent wavevectors together. The modes nearest Γ also stand for the longer waves that the mesh misses, so their shares, and those of the lowest frequencies, depend on the mesh. The four-phonon rates are sampled at random, so the lifetime and share of a mode that is scattered mostly that way can be far off.", "Tunnelling between branches is in the conductivity, and is left out of the shares of the heat and of the medians.", "An element's sites are numbered in the order in which the structure lists them.", "The heat capacity and the diffusivity too are the vibrations' alone.", "Wavevectors q are in the reciprocal axes of the conventional cell.", "The remaining notes are on the crystal's structure and ground state.", "r²SCAN can choose the wrong magnetic order, or give one to a crystal that really has none."], "caution": "Some of these results are doubtful; see the notes after them.", "values": {"conductivity_W_per_m_K": 0.95, "conductivity_by_axis_W_per_m_K": {"a": 0.94, "b": 1.1, "c": 0.85}, "isotopically_pure_conductivity_W_per_m_K": 0.96, "conductivity_in_100_nm_grains_W_per_m_K": 0.92, "conductivity_by_axis_within_one_100_nm_grain_W_per_m_K": {"a": 0.93, "b": 1.0, "c": 0.81}, "frequency_below_which_heat_is_carried_in_100_nm_grains_cm-1": {"50%": 52, "90%": 336}, "percent_of_heat_by_the_lowest_three_branches_in_100_nm_grains": 45, "lattice_thermal_diffusivity_mm2_per_s": 0.38, "isochoric_heat_capacity_MJ_per_m3_K": 2.48, "heat_carriers": {"median_free_path_nm": 2.5, "median_speed_km_per_s": 1.8, "median_lifetime_ps": 1.2, "percent_of_heat_capacity_that_carries_half_the_heat": 1.4}, "frequency_below_which_heat_is_carried_cm-1": {"50%": 49, "90%": 328}, "percent_of_heat_by_frequency_cm-1": {"0 to 50": 50, "50 to 100": 22, "100 to 150": 5, "150 to 200": 4, "200 to 250": 3, "250 to 300": 5, "300 to 350": 3, "350 to 400": 2, "400 to 450": 1, "over 450": 4}, "percent_of_heat_by_branch": {"1": 18, "2": 22, "3": 8, "4": 4, "5": 3, "6": 3, "7 to 120": 43}, "modes_that_carry_the_most_heat": [{"branch": 2, "at": "q = (1/3, 1/5, 1/7)", "equivalent_wavevectors": 8, "frequency_cm-1": 41, "speed_km_per_s": 3.5, "lifetime_ps": 2.8, "percent_of_heat": 6.2}, {"branch": 2, "at": "q = (0, 0, 1/7)", "equivalent_wavevectors": 2, "frequency_cm-1": 22, "speed_km_per_s": 2.9, "lifetime_ps": 11, "percent_of_heat": 4.2}, {"branch": 2, "at": "q = (0, 1/5, 1/7)", "equivalent_wavevectors": 4, "frequency_cm-1": 30, "speed_km_per_s": 2.5, "lifetime_ps": 5.6, "percent_of_heat": 3.3}, {"branch": 1, "at": "q = (1/3, 1/5, 1/7)", "equivalent_wavevectors": 8, "frequency_cm-1": 33, "speed_km_per_s": 2.2, "lifetime_ps": 3.6, "percent_of_heat": 3.2}, {"branch": 1, "at": "q = (0, 1/5, 1/7)", "equivalent_wavevectors": 4, "frequency_cm-1": 26, "speed_km_per_s": 2.6, "lifetime_ps": 4.7, "percent_of_heat": 2.9}, {"branch": 2, "at": "q = (1/3, 1/5, 2/7)", "equivalent_wavevectors": 8, "frequency_cm-1": 45, "speed_km_per_s": 2.8, "lifetime_ps": 2.1, "percent_of_heat": 2.4}, {"branch": 2, "at": "q = (0, 1/5, 0)", "equivalent_wavevectors": 2, "frequency_cm-1": 16, "speed_km_per_s": 1.9, "lifetime_ps": 11, "percent_of_heat": 2.1}, {"branch": 3, "at": "q = (0, 1/5, 1/7)", "equivalent_wavevectors": 4, "frequency_cm-1": 41, "speed_km_per_s": 3.2, "lifetime_ps": 1.8, "percent_of_heat": 1.7}], "heat_capacity_weighted_anharmonic_linewidth_percent_of_frequency": 7.1, "cubic_forces_at_classical_thermal_displacements_percent_of_harmonic": 20, "four_phonon_percent_of_heat_carrying_phonons_scattering": 29, "tunnelling_percent_of_conductivity": 53}, "structure": {"cell": {"a": 11.458, "b": 7.946, "c": 6.34}, "sites": [["K", "4c", 0.25, 0, 0.228], ["Pd", "4d", 0.5983, 0.25, 0.25], ["Zr", "4d", 0.9069, 0.25, 0.25], ["F", "4d", 0.0814, 0.25, 0.25], ["F", "8e", 0.0467, 0.6729, 0.0534], ["F", "8e", 0.1064, 0.511, 0.6374], ["F", "8e", 0.2459, 0.7024, 0.9344]], "relaxed_in": "r²SCAN", "starting_structure": "a calculated one from the Materials Project"}, "ground_state": {"method": "r²SCAN", "program": "dft", "energy_above_hull_meV_per_atom": 20, "magnetic_order": "antiferromagnetic"}, "notes_on_the_results": {"notes": ["The forces are those of the antiferromagnetic state that was calculated, at 0 K. Its spins then have less symmetry than the crystal, so the fit averages the force constants over their domains, and misses the harmonic forces by 0.1%. Heat that the spins carry is left out, and so is their scattering of phonons. That scattering would lower the lattice's part, above all where the spins are disordered. In our test at 300 K, MnF₂, MnO and MnTe, and NiO and Fe₂O₃ with a U, came out at 0.7 to 1.4 times their measured conductivities, but Cr₂O₃ at 3.4 times.", "The conductivity would be 26% higher without four-phonon scattering, and unchanged in the relaxation-time approximation.", "Our own correction for the longest sound waves, which phono3py's mesh samples poorly, gives 6% of the conductivity.", "The grains' walls are taken to scatter every phonon. The conductivity in grains includes 0.50 W/(m K) of tunnelling, which was calculated again with the walls' scattering added to the modes' widths. The values by axis within one grain include tunnelling.", "Tunnelling isn't calculated again for the mean values without four-phonon scattering and with one isotope of each element, but is held at 0.50 W/(m K).", "By the fitted force constants, the lowest optical mode at Γ is 34 cm⁻¹, with 74% of its kinetic energy on F (51% on F2 and 19% on F1) and 13% on Pd; and the lowest mode of the waves that double the cell, at q = (1/2, 0, 0), is 19 cm⁻¹, moving the atoms mostly along b, with 40% of its kinetic energy on F (21% on F2), 32% on Pd and 22% on Zr. Under 40 cm⁻¹ the fit can be off by tens of cm⁻¹, and can hide a weak instability. A mode can be low because its atoms are heavy, so these shares needn't show which atom is held most loosely.", "At 300 K its phonons are strongly damped. Heat then also shifts their frequencies, which is left out, and can change the value by a third or more.", "A separate calculation of its harmonic spectrum, by frozen waves, found no imaginary mode at its own wavevectors.", "The remaining notes are on the crystal's structure and ground state.", "Without a U, the gap in r²SCAN of a compound with moments on an open d shell can be several times too narrow."]}, "run_times": {"this_property": ["Drawing of randomly displaced supercells: 6 s on 4 vCPUs (Intel Xeon).", "r²SCAN single point, 22 runs (spin-polarised): from 63 s (240 atoms, 2 k-points) to 6.1 min (400 atoms, 2 k-points) on 16 vCPUs, summing to 63 min.", "PBEsol+U single point, 2 runs (80 atoms, spin-polarised): 26 s (8 k-points) and 49 s (36 k-points) on 16 vCPUs (Intel Xeon).", "PBEsol+U relaxation (80 atoms, 8 k-points, spin-polarised, 7 steps): 58 s on 16 vCPUs (Intel Xeon).", "PBEsol+U single point with band energies, 3 runs (80 atoms, 36 k-points, spin-polarised): from 36 s (bands at 10 k-points) to 1.7 min (bands at 33 k-points) on 16 vCPUs, summing to 3.3 min.", "PBEsol+U DFPT permittivity and Born charges with their ground state (80 atoms, 16 k-points, further k-points of its own for the field's response, spin-polarised): 6.7 min on 16 vCPUs (Intel Xeon).", "phono3py and FourPhonon, phonon Boltzmann transport with three-phonon scattering and randomly sampled four-phonon processes, after a fit of force constants to given forces (40 atoms, 105 three-phonon q-points): 7.1 min on 16 vCPUs (AMD EPYC).", "Together these used 22 vCPU-hours."]}}